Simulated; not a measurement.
{"material": "amorphous Mo₅₅B₁₇Ta₁₇Co₁₁", "nominal_atomic_percent": {"B": 17.0, "Co": 11.0, "Mo": 55.0, "Ta": 17.0}, "how_its_cells_were_made": "The learned potential PET-OMat-S 1.0 cooled 6 melts of about 100 atoms (starting temperature 4400 to 4500 K) at 120 K/ps, with its pressure corrected to DFT's, to 45% of their starting temperature, and then to 300 K in a few ps. VASP, in r²SCAN at one k-point, with collinear spin from a ferromagnetic start, then relaxed each glass's atoms and volume at 0 K. So fast a quench leaves more disorder than a real glass has, and the composition may really crystallise or unmix.", "cell": "Number 6 of 6. One cell's values scatter about the glass's.", "atoms_in_the_cell": {"B": 18, "Co": 11, "Mo": 56, "Ta": 17}, "structure": {"method": "A learned potential's quench, relaxed in r²SCAN by VASP.", "cubic_cell_side_angstrom": 11.273, "positions_angstrom": {"B": [[2.77, 4.93, 11.08], [10.32, 2.1, 7.03], [2.58, 6.62, 8.34], [3.78, 9.84, 4.52], [6.68, 7.34, 6.25], [5.59, 4.03, 3.19], [10.98, 3.69, 7.07], [10.81, 2.43, 0.19], [4.2, 10.42, 0.34], [9.06, 3.79, 2.53], [10.26, 0.54, 3.91], [5.34, 10.28, 8.77], [2.6, 11.26, 7.13], [4.7, 8.56, 3.35], [8.23, 4.11, 9.11], [5.54, 6.51, 9.43], [5.69, 0.75, 8.34], [2.95, 1.53, 2.31]], "Co": [[9.94, 5.51, 1.57], [8.09, 0.7, 3.48], [3.22, 4.23, 7.27], [7.67, 9.84, 2.53], [1.17, 10.28, 8.3], [2.43, 9.67, 5.96], [3.81, 5.44, 9.34], [9.02, 7.93, 8.95], [2.31, 7.22, 6.54], [3.66, 1.08, 0.45], [9.97, 2.0, 2.07]], "Mo": [[6.28, 1.34, 5.89], [4.68, 8.08, 5.55], [10.27, 2.97, 9.15], [4.7, 3.57, 5.3], [2.18, 9.95, 10.81], [1.02, 1.25, 10.18], [2.47, 8.1, 3.82], [9.01, 7.79, 1.84], [9.91, 5.54, 8.57], [4.53, 3.76, 1.12], [8.16, 9.32, 10.94], [2.1, 7.16, 10.45], [1.03, 1.65, 3.43], [1.84, 2.99, 0.97], [11.21, 5.55, 5.9], [0.86, 8.74, 1.48], [1.2, 4.88, 8.34], [0.38, 7.61, 8.35], [1.41, 1.94, 7.84], [6.36, 4.28, 10.39], [6.41, 8.37, 8.2], [0.77, 10.19, 3.67], [8.98, 3.9, 0.08], [3.57, 8.29, 1.35], [7.76, 1.99, 8.53], [0.28, 4.34, 3.05], [9.78, 9.5, 7.29], [5.87, 1.69, 10.5], [6.15, 8.21, 1.52], [8.64, 3.93, 6.67], [10.81, 9.69, 10.48], [6.25, 11.07, 0.92], [1.59, 3.21, 5.6], [6.53, 5.38, 5.18], [4.73, 6.11, 7.17], [0.7, 0.43, 1.17], [7.51, 3.12, 4.15], [7.49, 6.76, 10.66], [5.11, 8.77, 10.45], [5.81, 10.51, 3.9], [5.85, 3.73, 7.9], [7.3, 5.9, 7.99], [3.96, 1.91, 7.28], [4.69, 6.21, 0.27], [7.51, 10.69, 8.6], [11.16, 7.24, 3.43], [4.6, 6.11, 3.17], [0.47, 4.53, 10.9], [9.79, 10.59, 1.86], [7.25, 2.63, 1.46], [0.36, 8.43, 5.81], [3.25, 10.58, 2.43], [3.15, 3.54, 3.32], [4.82, 10.57, 6.68], [3.57, 0.23, 9.24], [9.6, 9.65, 4.37]], "Ta": [[3.25, 0.84, 4.85], [8.8, 0.74, 5.97], [10.53, 7.0, 10.95], [2.42, 5.66, 4.79], [9.12, 5.51, 4.05], [10.18, 2.82, 4.71], [0.36, 0.22, 5.95], [3.28, 3.05, 9.8], [9.04, 7.21, 6.28], [3.43, 8.8, 8.27], [1.91, 5.92, 1.74], [5.26, 1.62, 2.84], [7.08, 7.7, 3.9], [7.1, 5.4, 1.97], [7.35, 9.64, 5.87], [10.22, 0.34, 8.58], [8.98, 0.89, 11.11]]}}, "density": {"method": "The volume that VASP's r²SCAN gave after the learned potential's quench.", "known_error": "Against 31 measured amorphous metals it was 3% high on average, and its root-mean-square error in a change was 9%.", "g_per_cm3": 10.8}}